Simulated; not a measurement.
{"formula": "Na2Se", "space_group": "Fm-3m", "property": "point defect", "of": {"defect": "Se vacancy"}, "method": {"name": "DD-RSH-CAM supercell at one k-point, with the atoms held where r²SCAN+rVV10 left them after a search in PBEsol, and corrected for its size", "program": "VASP 6.6.1, with our DFT code for the band gap and the permittivities, and pydefect 0.10.1 for the correction", "known_error": "Seven anion vacancies' levels were 0.2 eV from measured ones on average."}, "notes": ["Charges from +2 to 0 were calculated, in a supercell of 48 atoms whose images lie 11.7 Å apart. There, at one mean-value k-point, away from Γ, VASP relaxed six defect structures with PBEsol, and then, with r²SCAN+rVV10, the best at each charge that the defect held. A relaxation stops, often at its first step in the second functional, once it is predicted to gain under 4 meV more in the first or 8 meV in the second, and that gain is counted. One that runs out of steps may have up to 50 meV left. The size correction (after Kumagai and Oba) uses a static permittivity of 6.3.", "The remaining notes are on the crystal's structure and ground state.", "The gap in r²SCAN+rVV10 is typically 20 to 30% too narrow, by our tests."], "caution": "Some of these results are doubtful; see the notes after them.", "values": {"host_band_gap_eV": 4.29, "stable_charges": [2, 1, 0], "further_charges_may_be_stable": true, "transition_levels": [{"charges": "+2/+1", "above_valence_band_eV": 2.18, "below_conduction_band_eV": 2.12}, {"charges": "+1/0", "above_valence_band_eV": 3.11, "below_conduction_band_eV": 1.18}]}, "structure": {"cell": {"a": 6.751}, "sites": [["Na", "8c", 0.25, 0.25, 0.25], ["Se", "4a", 0, 0, 0]], "relaxed_in": "r²SCAN+rVV10", "starting_structure": "a measured one from the Crystallography Open Database"}, "ground_state": {"method": "r²SCAN+rVV10", "program": "our DFT code", "energy_above_hull_meV_per_atom": 0, "magnetic_order": "none"}, "notes_on_the_results": {"notes": ["VASP then ran DD-RSH-CAM on three of the defect's structures and on the perfect cell, with the atoms held. Those are the states that were stable in r²SCAN or might become so, and the hybrid hasn't tested any other charge. The valence-band top is the perfect cell's highest level, moved by r²SCAN's step from its k-point to the true top, and the gap of 4.3 eV is DD-RSH-CAM's by our DFT code. DD-RSH-CAM's share of exact exchange falls from 100% at short range to 28% at long range, which is the inverse of the crystal's electronic permittivity, and is half way between at 0.5 Å.", "As the Fermi level rises through the gap, the defect's charge goes from +2 to +1, then 0. (+2/+1) lies 2.18 eV above the valence-band top and 2.12 eV below the conduction-band bottom. (+1/0) lies 3.11 eV above the valence-band top and 1.18 eV below the conduction-band bottom. No negative state was found to be stable in the gap.", "Counting from the valence-band top, the study from r²SCAN+rVV10's energies, in HSE06's gap of 3.0 eV, has (+2/+1) at 1.25 eV; (+1/0) at 2.32 eV. That puts (+2/+1) 1.79 eV and (+1/0) 0.73 eV below HSE06's conduction-band bottom.", "At a charge of +2, its 8 nearest Na (at first 2.92 Å away) move about 0.45 Å outwards. At a charge of +1, with one unpaired electron, its 8 nearest Na (at first 2.92 Å away) move about 0.2 Å outwards. At a charge of 0, its 8 nearest Na (at first 2.92 Å away) move by under 0.05 Å on average.", "No run was made at a negative charge, since the search stops where PBEsol shows no level of the defect's own for more electrons, so such a state isn't ruled out.", "The remaining notes are on the crystal's structure and ground state.", "Learned potentials relaxed some other structures of this formula and put them higher, and DFT didn't calculate them, so one may still be lower."]}, "run_times": {"this_property": ["Our DFT code, r²SCAN DFPT permittivity and Born charges with their ground state (3 atoms, 6×6×6 k-mesh, further k-points of its own for the field's response): 9 s on 4 vCPUs (AMD EPYC).", "Our DFT code, RPA@r²SCAN dielectric matrix at one q-point with its ground state (3 atoms, 2×2×2 k-mesh, 690 empty bands, 150 eV screening cutoff): 8 s on 4 vCPUs (Intel Xeon).", "Our DFT code, DD-RSH-CAM single point (3 atoms, 5×5×5 k-mesh): 13 s on 16 vCPUs (Intel Xeon).", "Our DFT code, DD-RSH-CAM's screened stand-in single point with band energies (3 atoms, 5×5×5 k-mesh, bands at 1 k-point): 9 s on 16 vCPUs (Intel Xeon).", "Our DFT code, r²SCAN single point, 2 runs (3 atoms): 4 s (5×5×5 k-mesh) and 5 s (8×8×8 k-mesh) on 4 vCPUs (AMD EPYC).", "Our DFT code, r²SCAN single point with band energies, 2 runs (3 atoms, 5×5×5 k-mesh): 5 s (bands at 9 k-points) and 6 s (bands at 47 k-points) on 4 vCPUs (AMD EPYC).", "Our DFT code, HSE06 single point with band energies (3 atoms, 5×5×5 k-mesh, bands at 1 k-point): 8 s on 16 vCPUs (AMD EPYC).", "Our DFT code, r²SCAN single point with band energies (3 atoms, 6×6×6 k-mesh, bands at 4 k-points): 6 s on 4 vCPUs (AMD EPYC).", "Our DFT code, r²SCAN DFPT Γ-point phonons, permittivity and Born charges with their ground state (3 atoms, 6×6×6 k-mesh, further k-points of its own for the field's response): 21 s on 4 vCPUs (AMD EPYC).", "pydefect, finite-size charge corrections, 8 runs: 2 s each on 4 vCPUs, summing to 16 s.", "Its runs, timed or not, include those on the perfect crystal, and the semilocal search for the defect's structures."]}}